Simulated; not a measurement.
{"formula": "Zr2O(PO4)2", "space_group": "C2/m", "property": "band gap under pressure", "method": {"name": "r²SCAN, from cells of slightly less and more volume with the shape and atoms relaxed, at 0 K", "program": "dft", "known_error": "In our tests of r²SCAN on nine mostly stiff crystals without moments, the gap's dE/d ln V was on average 1.0 eV from the measured one and its dE/dP 7 meV per GPa, though a soft crystal's error per GPa can be many times that."}, "notes": ["The remaining notes are on the crystal's structure and ground state.", "The gap in r²SCAN is typically 20 to 30% too narrow, by our tests."], "caution": "Some of these results are doubtful; see the notes after them.", "values": {"gap_slope_with_pressure_meV_per_GPa": 27.7, "gap_slope_with_log_volume_eV": -1.81, "least_direct_gap_slope_with_log_volume_eV": -0.7, "hydrostatic_bulk_modulus_GPa": 65.1}, "structure": {"cell": {"a": 13.786, "b": 6.624, "c": 10.148, "beta": 131.63}, "sites": [["Zr", "4i", 0.0569, 0, 0.4021], ["Zr", "4i", 0.3157, 0, 0.8643], ["P", "4i", 0.1702, 0, 0.0422], ["P", "4i", 0.4072, 0, 0.6648], ["O", "4i", 0.0341, 0, 0.8576], ["O", "4i", 0.1138, 0, 0.656], ["O", "4i", 0.2673, 0, 0.5972], ["O", "4i", 0.2727, 0, 0.0243], ["O", "4i", 0.4842, 0, 0.8661], ["O", "8j", 0.0701, 0.3116, 0.3953], ["O", "8j", 0.1851, 0.1892, 0.1409]], "relaxed_in": "r²SCAN", "starting_structure": "a calculated one from the Materials Project"}, "ground_state": {"method": "r²SCAN", "program": "dft", "energy_above_hull_meV_per_atom": 0, "band_gap_eV": 4.88, "magnetic_order": "none"}, "notes_on_the_results": {"notes": ["With 2% less and more volume (steps of 0.02 in ln V), and the shape and atoms relaxed, the pressure changes by +1.29 and −1.31 GPa, which is a bulk modulus of 65.1 GPa. Each 1% of volume changes a by 0.50%, b by −0.03% and c by 0.75%, and the angles too.", "The r²SCAN gap changes by +33 meV when squeezed and by −39 meV when stretched, so dE/d ln V is −1.81 eV and dE/dP is 27.7 meV per GPa.", "The least direct gap changes by +10 meV when squeezed and by −17 meV when stretched, so its dE/d ln V is −0.70 eV and its dE/dP is 10.7 meV per GPa. The two sides differ, so that slope is rough.", "A slope of under 1 eV in the volume is within the method's error, so even its sign is unsure."]}, "run_times": {"this_property": ["r²SCAN relaxation in a fixed cell, 7 runs (26 atoms, 108 k-points): from 19 s (3 steps) to 32 s (6 steps) on 16 vCPUs (AMD EPYC), summing to 3.1 min.", "r²SCAN single point with band energies, 3 runs (26 atoms, 36 k-points): from 11 s (bands at 50 k-points) to 13 s (bands at 45 k-points) on 16 vCPUs (AMD EPYC), summing to 36 s.", "Together these used 59 vCPU-minutes."]}}